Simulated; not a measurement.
{"formula": "NH4Be2(BO3)F2", "space_group": "R3", "property": "spontaneous polarisation and its reversal", "method": {"name": "r²SCAN+rVV10, by the Berry phase along a path from a relaxed non-polar structure, at 0 K", "program": "The DFT code, with our own scripts for that structure, the path, the branch and the barrier", "known_error": "No measurement tests this route's polarisation, but those of 22 ferroelectric phases were typically 28% from the measured ones in our tests."}, "notes": ["The polarisation by this route is the change from the reference, a non-polar structure halfway to the reversed crystal, on the one branch that the Berry phase follows over 7 points of a path from there to the crystal, which are interpolated and not relaxed. It is the charge that this route carries, and one that moves other atoms, or turns whole molecules, can give another size or the opposite sign.", "Protons move on this route. One that turns whole molecules or groups right over isn't tried, and may be far easier, with a polarisation of another size or the opposite sign.", "The reference was relaxed with its symmetry held, and is given with its own axes, origin and order of sites.", "The reference is the top of the path. Another route could be easier.", "References were sought only in the crystal's primitive cell. An antipolar order that needs a larger cell wasn't tried, and could lie far lower, even below the crystal.", "The remaining notes are on the crystal's structure and ground state.", "The gap in r²SCAN+rVV10 is typically 20 to 30% too narrow, by our tests."], "caution": "Some of these results are doubtful; see the notes after them.", "values": {"spontaneous_polarisation_μC_per_cm2": null, "switching_barrier_upper_bound_meV_per_atom": 533, "polar_well_depth_upper_bound_meV_per_atom": null, "ideal_switching_field_upper_bound_MV_per_cm": null, "polarisation_by_this_route_μC_per_cm2": 2.9, "its_components_along_the_axes_μC_per_cm2": {"c": -2.9}, "quanta_between_branches_μC_per_cm2": {"c": 282}, "shifts_along_the_polarisation_Å": {"N": -0.02, "H1": -0.42, "H2": 0.1, "Be1": 0.0, "Be2": 0.05, "B": 0.0, "O": 0.0, "F1": -0.13, "F2": 0.13}, "reference_band_gap_eV": 5.02, "reference_energy_above_the_crystal_meV_per_atom": 533, "reference_structure": {"space_group": "P-1", "cell": {"a": 4.326, "b": 4.767, "c": 6.431, "alpha": 81.6, "beta": 79.89, "gamma": 63.02}, "sites": [["N", "1a", 0, 0, 0], ["H", "2i", 0.1194, 0.0991, 0.084], ["H", "2i", 0.2386, 0.9086, 0.9025], ["Be", "2i", 0.1221, 0.2427, 0.4151], ["B", "1h", 0.5, 0.5, 0.5], ["O", "1b", 0, 0, 0.5], ["O", "2i", 0.2774, 0.392, 0.5702], ["F", "2i", 0.3165, 0.2251, 0.1891]]}}, "structure": {"cell": {"a": 4.439, "c": 18.847}, "sites": [["N", "3a", 0, 0, 0], ["H", "3a", 0, 0, 0.0538], ["H", "9b", 0.08, 0.5424, 0.6493], ["Be", "3a", 0, 0, 0.1939], ["Be", "3a", 0, 0, 0.8011], ["B", "3a", 0, 0, 0.4986], ["O", "9b", 0.025, 0.6679, 0.1653], ["F", "3a", 0, 0, 0.2762], ["F", "3a", 0, 0, 0.7213]], "relaxed_in": "r²SCAN+rVV10", "starting_structure": "a calculated one from the Open Quantum Materials Database"}, "ground_state": {"method": "r²SCAN+rVV10", "program": "dft", "energy_above_hull_meV_per_atom": 0, "magnetic_order": "none"}, "notes_on_the_results": {"notes": ["The polarisation is given as this route's and not as the crystal's, since the route breaks covalent bonds of B and O, and so doesn't show that a field could reverse the crystal.", "The shifts of the crystal's sites run from the reference to the crystal, and are measured from the mean of the F atoms. The largest shift in any direction is 1.34 Å, of H.", "No switching field is given, since the polarisation, as interpolated over 4 even steps, grows only slowly along part of the path, or falls there.", "The path has a gap at every point that was calculated.", "The reference lies so high that it says little of how firmly the crystal is polar, and no depth is given for the polar well."]}, "run_times": {"this_property": ["r²SCAN+rVV10 relaxation, 3 runs (13 atoms): from 6 s (90 k-points, 2 steps) to 17 s (90 k-points, 24 steps) on 16 vCPUs (AMD EPYC), summing to 34 s.", "r²SCAN+rVV10 single point with band energies (13 atoms, 90 k-points, bands at 274 k-points): 9 s on 16 vCPUs (AMD EPYC).", "r²SCAN+rVV10 single point with band energies (13 atoms, 90 k-points, bands at 22 k-points): 8 s on 4 vCPUs (AMD EPYC).", "r²SCAN+rVV10 single point with Berry-phase polarisation, 6 runs (13 atoms, 6×6×6 k-mesh): 8 to 9 s each on 16 vCPUs (AMD EPYC), summing to 50 s.", "r²SCAN+rVV10 single point with Berry-phase polarisation (13 atoms, 6×6×6 k-mesh): 9 s on 4 vCPUs (AMD EPYC).", "Together these used 26 vCPU-minutes."]}}